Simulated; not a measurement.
{"formula": "PbTi2O6", "space_group": "C2/m", "property": "vacancy", "of": {"defect": "O vacancy", "site": ["O", "4i", 0.0156, 0, 0.6932], "charge": 0}, "method": {"name": "r²SCAN supercell, relaxed in a fixed cell", "program": "dft", "known_error": "In 25 pure metals the vacancy's energy was 0.3 eV from the measured one on average and up to 1.1 eV off, and O's in twelve oxides 0.8 eV and up to 1.9; no alloy or metallic compound was checked, and of magnetic compounds only two oxides, whose O vacancies were 0.3 and 0.9 eV too high."}, "notes": ["It is in a supercell of 108 atoms that repeats every 11.0 Å.", "In the compound the chemical potential of O is at most its element's, and wherever it is lower, the vacancy costs less by as much.", "Only the neutral defect was calculated, though in a crystal with a gap a charged one may cost less.", "An element's sites are numbered in the order in which the structure lists them.", "The values leave out spin–orbit coupling.", "The remaining notes are on the crystal's structure and ground state.", "The gap in r²SCAN is typically 20 to 30% too narrow, by our tests."], "structure": {"cell": {"a": 9.827, "b": 3.657, "c": 6.711, "beta": 115.84}, "sites": [["Pb", "2a", 0, 0, 0], ["Ti", "4i", 0.177, 0, 0.6155], ["O", "4i", 0.0156, 0, 0.6932], ["O", "4i", 0.2899, 0, 0.4145], ["O", "4i", 0.3484, 0, 0.8946]], "relaxed_in": "r²SCAN", "starting_structure": "a calculated one, made by putting other elements into a structure from the Materials Project or the Crystallography Open Database and relaxing it with the learned potential PET-OMat"}, "values": {"formation_energy_with_its_atom_put_in_its_element_eV": 1.27, "the_same_with_no_atom_moved_eV": 3.53, "element_as": "O₂ molecules", "change_of_net_moment_muB": 0.0}, "ground_state": {"method": "r²SCAN", "program": "dft", "energy_above_hull_meV_per_atom": 17, "magnetic_order": "none"}, "notes_on_the_results": {"notes": ["Of the sites that DFT relaxed, the cheapest is O1.", "Relaxing moves the nearest atoms: 2 Ti by 0.17 to 0.28 Å outwards; 1 Pb by 0.13 Å inwards.", "The crystal's gap in r²SCAN is 1.40 eV, and the vacancy leaves 2.0 electrons in it, about 0.3 eV above the valence band.", "A learned potential (PET-OMat) gave DFT its first guesses, and found no other low minimum by pushing the atoms around this vacancy. From the undistorted crystal, DFT reached the same energy. Also relaxed: O3, 0.27 eV higher (its largest move is Ti's 0.37 Å and its highest filled level lies about 1.3 eV above the valence band); O2, 0.99 eV higher (its largest move is O's 0.32 Å and its highest filled level lies about 1.6 eV above the valence band)."]}, "run_times": {"this_property": ["The learned potential PET-OMat, relaxations of a supercell with a vacancy (107 atoms, 3 defect positions): 82 s on 16 vCPUs (Intel Xeon).", "r²SCAN relaxation in a fixed cell, 7 runs (6 k-points): from 2.2 min (108 atoms, 6 steps) to 5.5 min (107 atoms, 9 steps) on 4 vCPUs, summing to 27 min.", "r²SCAN single point, 18 runs: from 9 s (9 atoms, 72 k-points) to 5.4 min (107 atoms, 6 k-points, spin-polarised) on 4 vCPUs, summing to 48 min.", "Together these used 5.4 vCPU-hours.", "Its runs, timed or not, include those on the perfect crystal, but not any shared ones behind its element's energy."]}}